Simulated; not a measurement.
{"formula": "CuAlP2Se6", "space_group": "R3", "property": "second-order optical susceptibility", "method": {"name": "r²SCAN perturbation theory to third order, for the electrons at low frequency with the ions held, on the structure from r²SCAN+rVV10", "program": "The DFT code, with our own scripts for the figures over directions", "known_error": "In our tests on 17 crystals with gaps over 1.5 eV in r²SCAN, a main entry was typically 15% from the one measured with infrared light and at worst 3 times it, in NaNO₂, and small entries were far rougher."}, "notes": ["The response has local fields but no excitons, and keeps r²SCAN's own gap, which is about 1.7 eV on its k-mesh, though a mesh can miss the band edges.", "d is half of χ⁽²⁾, in Voigt's notation with x along a and z along c. Symmetry, and Kleinman's at low frequency, gives the entries that aren't listed, and all change sign in the inverted crystal.", "A powder's d is Kurtz and Perry's root mean square over orientations, which ignores phase matching. The largest d is a size, without its sign.", "Copper's filled 3d levels lie too high in r²SCAN, which often makes the gap far too narrow, so the electrons' response may be several times too large.", "The remaining notes are on the crystal's structure and ground state.", "r²SCAN+rVV10 puts Cu's and Ag's filled d levels too high, so such a compound's gap is typically 0.6 to 1.1 eV too narrow, and can close."], "caution": "The crystal's structure or ground state is in some doubt; see the notes after the results.", "structure": {"cell": {"a": 6.299, "c": 20.07}, "sites": [["Cu", "3a", 0, 0, 0], ["Al", "3a", 0, 0, 0.4033], ["P", "3a", 0, 0, 0.6747], ["P", "3a", 0, 0, 0.7848], ["Se", "9b", 0.0105, 0.3477, 0.1454], ["Se", "9b", 0.0252, 0.6497, 0.9774]], "relaxed_in": "r²SCAN+rVV10", "starting_structure": "a calculated one from the Materials Project"}, "values": {"powder_d_pm_per_V": 24.4, "largest_d_with_pump_and_harmonic_polarised_alike_pm_per_V": 35.5, "light_polarised_for_that_d": "at θ = 84° from z and φ = 29° from x", "d_pm_per_V": {"d22": -35.0, "d33": -5.96, "d31": 3.58, "d11": 1.0}, "refractive_indices_for_light_polarised": {"across c": 3.066, "along c": 2.237}, "miller_ratio_pm_per_V": 0.073}, "ground_state": {"method": "r²SCAN+rVV10", "program": "dft", "energy_above_hull_meV_per_atom": 0, "magnetic_order": "none"}, "notes_on_the_results": {"notes": ["Miller's ratio is the powder's d over the cube of the mean linear susceptibility. The run bounds its own numerical error at 0.01 pm/V in an entry of d.", "The remaining notes are on the crystal's structure and ground state.", "The crystal's relaxation moved far from the starting structure."]}, "run_times": {"this_property": ["r²SCAN DFPT Raman tensors and χ⁽²⁾ with their ground state (10 atoms, 4×4×4 k-mesh, 8×8×8 k-mesh for the density and further k-points of its own for the field's response): 15 min on 16 vCPUs (AMD EPYC)."]}}